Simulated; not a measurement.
{"formula": "PdScF6", "space_group": "P-1", "property": "magnetic ground state among collinear orders", "method": {"name": "r²SCAN", "program": "dft", "known_error": "On insulators without a U in our tests, it told rightly whether a magnet has a net moment or is an antiferromagnet in 124 of 135, missed measured ordered moments by 0.4 μB on average, and gave an order to 9 of 22 that really have none. Its competing phases and elements may have used any of our builds. Put on one zero, their energies agreed within 0.13 meV per atom in nine of ten, but about one magnetic run in fifty ended in another state."}, "notes": ["The moments are spins alone, and a site's is that within a sphere whose radius is about 0.4 of its atom's shortest bond.", "A label such as F3 counts that element's sites, in the structure's order."], "caution": "Some of these results are doubtful; see the notes after them.", "structure": {"cell": {"a": 5.105, "b": 5.103, "c": 5.514, "alpha": 62.95, "beta": 89.72, "gamma": 61.48}, "sites": [["Pd", "1a", 0, 0, 0], ["Sc", "1f", 0.5, 0, 0.5], ["F", "2i", 0.1141, 0.1318, 0.2458], ["F", "2i", 0.2401, 0.1431, 0.7519], ["F", "2i", 0.3994, 0.4807, 0.2605]], "relaxed_in": "r²SCAN", "starting_structure": "a calculated one from the Alexandria database"}, "values": {"magnetic_order": "antiferromagnetic", "kind_of_order_is_decided_in_this_method": true, "net_moment_μB_per_formula_unit": 0.0, "site_moments_μB": {"Pd": [0.63, -0.63], "F3": [0.1, -0.1]}, "list_of_orders": [{"order": "the ground state's order (spins opposed in all of the Pd–Pd pairs at 5.10 Å, none at 5.51 Å and all at 5.56 Å)", "energy_meV_per_magnetic_atom": -3.4}, {"order": "spins opposed in half of the Pd–Pd pairs at 5.10 Å, all at 5.51 Å and none at 5.56 Å", "energy_meV_per_magnetic_atom": -3.4}, {"order": "spins opposed in half of the Pd–Pd pairs at 5.10 Å, none at 5.51 Å and none at 5.56 Å", "energy_meV_per_magnetic_atom": -3.3}, {"order": "spins opposed in none of the Pd–Pd pairs at 5.10 Å, all at 5.51 Å and all at 5.56 Å", "energy_meV_per_magnetic_atom": -3.2}, {"order": "parallel spins", "energy_meV_per_magnetic_atom": 0}]}, "ground_state": {"method": "r²SCAN", "program": "dft", "energy_above_hull_meV_per_atom": 61}, "notes_on_the_results": {"notes": ["By their coarse meshes of k-points, the list's energies can be several meV off.", "Spins are opposed in all of the Pd–Pd pairs at 5.10 Å and in none at 5.22 Å. The spins form alternating (110) layers, 4.2 Å apart.", "This is the lowest state found from nine collinear starts. The list's distances and energies, per Pd, are from rougher runs with fewer k-points, on the structure relaxed from parallel spins. With the full k-points, and relaxed only where that promised a gain, this state lies 3.4 meV per Pd below parallel spins. Relaxing this order promised next to no gain, so its structure is the one to which the parallel start relaxed. The list leaves out further states, from −0.4 up.", "Without a U, the gap in r²SCAN of a compound with moments on an open d shell can be several times too narrow."]}}